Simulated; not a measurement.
{"formula": "LaNi2Ga5", "space_group": "Immm", "property": "phonon-limited electrical resistivity", "method": {"name": "Harmonic phonons and their coupling to the electrons by linear response in r²SCAN, without spin–orbit coupling, and then the Boltzmann equation, whose result our own script scales to the converged plasma energy", "program": "dft", "known_error": "In our tests it gave 0.35 to 1.6 times the measured resistivities of 37 compounds, and typically 0.85 times."}, "notes": ["The mesh of phonons stands for a supercell 12 Å wide. The electrons' smearing of 0.4 eV, with which the phonons were calculated, can hide a weak charge-density wave. For the sums over the Fermi surface, the phonons and their coupling were interpolated onto a much denser mesh.", "The resistivity that is given without an axis is the inverse of the conductivity's mean over directions, the mean free path is a mean too, and the plasma energy a root mean square.", "In our tests on 20 superconductors, λ in r²SCAN was typically 1.5 times the value inferred from experiment."], "caution": "Some of these results are doubtful; see the notes after them.", "structure": {"cell": {"a": 4.021, "b": 6.897, "c": 9.697}, "sites": [["La", "2a", 0, 0, 0], ["Ni", "4j", 0.5, 0, 0.2662], ["Ga", "2d", 0.5, 0, 0.5], ["Ga", "8l", 0, 0.1916, 0.3423]], "relaxed_in": "r²SCAN", "starting_structure": "a calculated one, made by putting other elements into a structure from the Materials Project or the Crystallography Open Database and relaxing it with the learned potential PET-OMat"}, "values": {"resistivity_300K_microohm_cm": 16, "resistivity_by_axis_300K_microohm_cm": {"a": 13, "b": 22, "c": 15}, "resistivity_rise_300K_percent_per_K": 0.35, "resistivity_77K_microohm_cm": 2.9, "resistivity_of_8nm_wire_along_best_of_three_axes_300K_microohm_cm": 30, "current_weighted_mean_free_path_300K_nm": 10, "drude_lifetime_300K_fs": 12, "electronic_thermal_conductivity_by_wiedemann_franz_300K_W_per_m_K": 46, "plasma_energy_eV": 5.0, "plasma_energy_by_axis_eV": {"a": 5.4, "b": 4.3, "c": 5.2}, "root_mean_square_fermi_speed_1e6_m_per_s": 0.72, "states_of_both_spins_at_fermi_level_per_eV_per_atom": 0.31, "electron_phonon_coupling_lambda": 0.35, "transport_electron_phonon_coupling": 0.35, "phonon_energy_below_which_half_of_the_transport_coupling_lies_meV": 13, "phonon_energy_below_which_half_of_the_resistivity_at_77K_lies_meV": 12}, "ground_state": {"method": "r²SCAN", "program": "dft", "energy_above_hull_meV_per_atom": 7, "magnetic_order": "none"}, "notes_on_the_results": {"notes": ["In μΩ cm, the resistivity is 1207 times the transport coupling, λ_tr, over the square of the plasma energy in eV, times 0.97 for how fully 300 K excites the phonons, and times 0.99 for the rest: the current favours the states that scatter least, and the bands change within kT of the Fermi level. The rise with temperature and the value at 77 K are by Ziman's formula, which at 77 K lay 10 to 80% above the full Boltzmann equation in our tests.", "The wire is a square one along a, the best of three directions at right angles, whose walls scatter every electron diffusely. Wires in other directions may differ: in our two tests on cubic metals, they gave up to 7% more in NiAl, and about twice as much in ReO₃.", "The mean free path isn't scaled to the converged plasma energy, and its convergence with the mesh for the Fermi surface wasn't checked. With an eighth of the points on the mesh for the Fermi surface, the resistivity comes out 2% lower, and the wire's differs by under 1%. The full mesh's density of states is within 3% of the converged one. The phonons' own mesh wasn't refined. At q = (0.5, 0, 0.5) and q = (0.5, 0.5, 0) in the reciprocal axes of the cell that is given, where a distortion would double the primitive cell, the phonons are merely interpolated, so an instability there could be missed."]}, "run_times": {"this_property": ["r²SCAN single point, 2 runs (8 atoms): 7 s (72 k-points) and 24 s (675 k-points) on 4 vCPUs (Intel Xeon).", "r²SCAN relaxation (8 atoms, 288 k-points, 3 steps): 8 s on 16 vCPUs (Intel Xeon).", "r²SCAN DFPT electron–phonon coupling with its ground state, Boltzmann resistivity and Eliashberg equations (8 atoms, 324 k-points, 12-point q-mesh, 6,144-point fine k- and q-mesh): 26 min on 60 vCPUs (Intel Xeon).", "Together these used 26 vCPU-hours."]}}